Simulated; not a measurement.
{"material": "amorphous Si₉₁P₉ oxide", "family": "silicate glasses and oxynitrides", "design": {"base": "Si", "second": "P", "second_percent": 9, "third": null, "third_percent": 0, "fourth": null, "fourth_percent": 0, "nitrogen": 0}, "nominal_atomic_percent": {"O": 67.16, "P": 2.96, "Si": 29.89}, "method": "One cell of this glass, which learned potentials quenched from the melt and DFT then relaxed. One cell's values scatter about the glass's. Springs kept the hot anions from pairing. So fast a quench leaves more disorder than a real glass has, and the composition may really crystallise or unmix. VASP then calculated the cells in r²SCAN+rVV10 at one k-point, without spin. A cell counts as relaxed if no force is over 0.15 eV/Å. A learned potential proposes how the ions follow a strain or a field, and directions in which it slides are pinned. That can leave one cell's modulus a fifth too high. The moduli are Voigt's averages, an upper bound. Neighbours are counted within 1.32 times the cation's usual distance to its three nearest anions, and their means are over the cations. The mean bond length averages each kind of bond's median. The formation energy is from the elements' crystals and molecules, whose runs had their own cutoff and k-meshes, with no correction. The electrons' responses are plain r²SCAN's. The spectrum is of independent electrons on a finer mesh, with the empty bands raised by HSE06's shift. Tauc's line is fitted where α is 30,000 to 200,000 per cm, and no gap is given where it ends well below the cells' lowest transitions. The index is at 633 nm, from ε∞ in a finite field, with that spectrum's dispersion.", "check_against_measurements": {"summary": "Against measurements on dense films and bulk glasses of oxides and oxynitrides, this method's mean error, and its root-mean-square error in a change, were: density 1% low and 5% (45 cases); Young's modulus 18% low and 21% (29 cases); index 1% high and 3% (34 cases); dielectric constant κ 3% low and 37% (76 cases); Tauc gap 13% low and 23% (31 cases, and 1 with no value). Over amorphous materials of all sorts, they were 1% high and 2% for 50 bond lengths, and 1% high and 13% for 53 coordination numbers. No formation energy or thermal conductivity was compared.", "properties": {"density": {"bar": "met", "least_change_taken_as_resolved": "12%"}, "Young's modulus": {"bar": "missed, with an error in a change of 21% (23% among films), against a bar of 11% and 64% for predicting no change", "least_change_taken_as_resolved": "26%"}, "refractive index": {"bar": "missed, with an error in a change of 4.1% among films, against a bar of 3.5% and 19% for predicting no change", "least_change_taken_as_resolved": "7%"}, "dielectric constant κ": {"bar": "missed, with an error in a change of 37% (45% among films), against a bar of 15% and 90% for predicting no change", "least_change_taken_as_resolved": "57%"}, "Tauc gap": {"bar": "missed, with an error in a change of 23%, against a bar of 9% and 39% for predicting no change", "least_change_taken_as_resolved": "26%"}, "mean bond length": {"bar": "missed, with an error in a change of 2.7% among films, against a bar of 2% and 22% for predicting no change", "least_change_taken_as_resolved": "4%"}, "mean coordination number": {"bar": "missed, with an error in a change of 13% (15% among films), against a bar of 10% and 69% for predicting no change", "least_change_taken_as_resolved": "17%"}}}, "atoms_in_the_cell": {"O": 68, "P": 4, "Si": 29}, "density_g_per_cm3": 2.24, "youngs_modulus_gpa": 61.761, "mean_coordination": 4.03, "mean_bond_length_angstrom": 1.611, "formation_energy_ev_per_atom": -2.85, "bulk_modulus_gpa": 35.361, "shear_modulus_gpa": 25.544, "failures": [], "structure_from_the_learned_potential": {"cubic_cell_side_angstrom": 11.453, "positions_angstrom": {"O": [[9.81, 4.129, 5.57], [0.368, 8.332, 9.6], [8.165, 9.446, 0.773], [5.761, 10.456, 5.874], [8.156, 7.077, 2.069], [11.222, 1.669, 9.465], [3.151, 9.996, 5.973], [10.837, 6.459, 3.292], [2.264, 0.586, 1.03], [3.715, 8.211, 3.264], [10.71, 9.219, 5.397], [7.53, 2.934, 5.776], [7.41, 2.339, 0.196], [4.192, 5.987, 7.678], [2.625, 2.768, 2.373], [11.3, 5.68, 0.71], [1.936, 0.071, 9.978], [8.22, 10.222, 5.147], [6.938, 5.157, 3.641], [10.389, 7.984, 1.147], [1.666, 9.517, 3.789], [3.72, 2.154, 8.795], [3.686, 2.478, 11.409], [1.06, 4.773, 3.141], [7.443, 5.581, 6.032], [9.322, 9.251, 10.109], [0.395, 3.268, 1.096], [6.774, 9.437, 10.057], [4.75, 1.286, 1.982], [4.388, 11.182, 7.984], [9.354, 9.336, 3.078], [10.369, 0.078, 4.287], [7.953, 2.26, 9.156], [11.366, 3.717, 7.838], [1.738, 6.909, 4.479], [6.302, 8.74, 3.912], [9.991, 8.341, 7.7], [6.966, 4.815, 1.164], [2.781, 8.006, 8.93], [10.775, 4.03, 10.409], [9.455, 3.941, 1.047], [11.013, 10.652, 8.753], [4.843, 8.637, 7.487], [5.307, 1.826, 4.554], [0.167, 11.135, 11.384], [1.137, 6.061, 8.765], [5.853, 0.993, 9.774], [1.021, 8.146, 7.208], [1.41, 7.532, 1.975], [8.196, 11.446, 10.697], [1.483, 0.349, 4.966], [6.22, 4.357, 8.628], [0.84, 4.54, 5.5], [1.712, 3.357, 9.855], [8.712, 4.299, 7.819], [5.595, 6.844, 2.226], [5.658, 1.865, 7.161], [0.282, 2.144, 3.403], [3.744, 11.249, 3.783], [2.32, 9.623, 0.314], [11.272, 2.021, 5.949], [5.236, 6.863, 9.59], [8.12, 4.569, 10.367], [5.283, 4.14, 5.593], [4.032, 4.533, 9.969], [5.163, 6.654, 4.862], [10.944, 6.591, 5.728], [6.407, 11.251, 3.446]], "P": [[1.774, 10.935, 0.034], [1.326, 7.5, 8.627], [10.862, 4.249, 0.467], [7.999, 9.848, 10.716]], "Si": [[9.695, 10.07, 4.478], [7.94, 3.87, 0.347], [4.252, 7.481, 8.405], [4.521, 10.07, 6.829], [0.235, 3.216, 9.294], [0.106, 1.116, 4.645], [2.511, 10.621, 4.619], [8.988, 8.448, 1.795], [5.053, 0.68, 3.455], [0.276, 0.198, 9.787], [10.504, 9.122, 9.014], [6.705, 10.145, 4.603], [4.935, 1.167, 8.426], [11.0, 8.003, 6.427], [5.162, 7.644, 3.568], [1.12, 3.285, 2.641], [4.987, 5.346, 8.976], [7.324, 1.34, 10.337], [11.217, 3.622, 6.23], [5.924, 2.656, 5.781], [3.356, 1.773, 1.341], [8.371, 4.26, 6.24], [6.962, 5.995, 2.259], [3.282, 3.12, 9.998], [0.471, 5.839, 4.483], [6.151, 5.403, 5.056], [2.118, 8.008, 3.364], [11.382, 6.911, 1.849], [7.728, 3.866, 8.975]]}}, "structure_relaxed_by_dft": {"cubic_cell_side_angstrom": 11.453, "positions_angstrom": {"O": [[9.808, 4.14, 5.56], [0.358, 8.32, 9.595], [8.168, 9.449, 0.767], [5.754, 10.443, 5.872], [8.159, 7.078, 2.071], [11.229, 1.667, 9.481], [3.142, 9.999, 5.979], [10.842, 6.462, 3.281], [2.274, 0.573, 1.031], [3.718, 8.226, 3.267], [10.717, 9.22, 5.392], [7.529, 2.948, 5.788], [7.43, 2.338, 0.196], [4.187, 5.979, 7.672], [2.626, 2.758, 2.377], [11.309, 5.679, 0.71], [1.94, 0.054, 9.982], [8.223, 10.209, 5.149], [6.934, 5.168, 3.651], [10.385, 7.985, 1.131], [1.665, 9.526, 3.785], [3.711, 2.14, 8.8], [3.68, 2.472, 11.408], [1.049, 4.762, 3.15], [7.434, 5.593, 6.04], [9.3, 9.245, 10.096], [0.402, 3.271, 1.091], [6.755, 9.45, 10.074], [4.757, 1.283, 1.983], [4.395, 11.176, 7.989], [9.359, 9.337, 3.072], [10.364, 0.079, 4.284], [7.976, 2.268, 9.152], [11.357, 3.71, 7.837], [1.739, 6.918, 4.471], [6.312, 8.732, 3.91], [9.988, 8.337, 7.693], [6.974, 4.811, 1.176], [2.763, 7.981, 8.932], [10.777, 4.031, 10.413], [9.467, 3.96, 1.05], [11.009, 10.647, 8.765], [4.828, 8.629, 7.488], [5.319, 1.827, 4.556], [0.175, 11.124, 11.396], [1.109, 6.05, 8.757], [5.866, 1.004, 9.77], [1.017, 8.133, 7.208], [1.414, 7.54, 1.968], [8.207, 11.441, 10.686], [1.477, 0.356, 4.97], [6.232, 4.36, 8.623], [0.845, 4.552, 5.509], [1.713, 3.364, 9.853], [8.724, 4.324, 7.82], [5.592, 6.844, 2.222], [5.654, 1.871, 7.166], [0.276, 2.133, 3.387], [3.744, 11.258, 3.794], [2.32, 9.61, 0.315], [11.265, 2.031, 5.938], [5.231, 6.862, 9.589], [8.125, 4.575, 10.372], [5.277, 4.144, 5.6], [4.042, 4.524, 9.962], [5.152, 6.661, 4.861], [10.936, 6.593, 5.713], [6.408, 11.243, 3.45]], "P": [[1.783, 10.923, 0.039], [1.31, 7.486, 8.627], [10.87, 4.252, 0.465], [7.99, 9.85, 10.716]], "Si": [[9.697, 10.069, 4.474], [7.949, 3.873, 0.353], [4.241, 7.471, 8.407], [4.516, 10.064, 6.833], [0.236, 3.217, 9.294], [0.099, 1.12, 4.64], [2.506, 10.629, 4.623], [8.988, 8.45, 1.789], [5.057, 0.681, 3.459], [0.279, 0.192, 9.798], [10.49, 9.117, 9.015], [6.706, 10.136, 4.606], [4.936, 1.166, 8.429], [10.996, 8.001, 6.421], [5.162, 7.647, 3.563], [1.12, 3.278, 2.639], [4.993, 5.342, 8.971], [7.341, 1.343, 10.331], [11.213, 3.631, 6.228], [5.922, 2.66, 5.788], [3.36, 1.767, 1.342], [8.374, 4.277, 6.242], [6.963, 5.998, 2.264], [3.282, 3.117, 9.997], [0.476, 5.84, 4.478], [6.14, 5.411, 5.065], [2.121, 8.018, 3.357], [11.384, 6.92, 1.837], [7.742, 3.876, 8.974]]}}, "run_times": ["melt and quench on the learned potential PET-MAD-S 1.6 (with VASP's single points, to correct its pressure), 6 runs (97 to 101 atoms): 4,588 to 13,615 s each on 4 vCPUs (AMD EPYC, Intel Xeon).", "r²SCAN+rVV10 relaxation in VASP, 6 runs (97 to 101 atoms): 236 to 469 s each on 16 vCPUs (AMD EPYC, Intel Xeon).", "r²SCAN response to a field in VASP, 4 runs (97 to 101 atoms): 1,219 to 1,829 s each on 16 vCPUs (AMD EPYC).", "r²SCAN+rVV10 force constants in VASP, 4 runs (97 to 101 atoms): 578 to 838 s each on 16 vCPUs (AMD EPYC).", "r²SCAN+rVV10 elastic constants in VASP, 6 runs (97 to 101 atoms): 649 to 1,323 s each on 16 vCPUs (AMD EPYC, Intel Xeon).", "HSE06 levels in VASP, 4 runs (97 to 101 atoms): 145 to 168 s each on 16 vCPUs (AMD EPYC).", "r²SCAN optical spectrum in VASP, 4 runs (97 to 101 atoms): 419 to 780 s each on 16 vCPUs (AMD EPYC, Intel Xeon).", "r²SCAN response to a field in VASP (again, by damped steps, as the Born charges had missed their sum rule), 2 runs (97 to 101 atoms): 2,145 to 2,350 s each on 16 vCPUs (AMD EPYC)."]}